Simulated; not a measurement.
{"formula": "Ba2Zn3Ge", "space_group": "Fmmm", "property": "orbital make-up of the electronic states", "method": {"name": "r²SCAN, with Löwdin's projections of the states", "program": "our DFT code", "known_error": "In our tests on 61 crystals, our DFT code and VASP agreed within 0.05 eV on a centre and 1 point on a share nine times in ten, but another choice of orbitals often changes a share by 10 to 60% of itself, and typically moves a centre by 0.1 eV, or by 0.3 for an early metal's d and 0.7 for a metal's p."}, "notes": ["Our DFT code projects the states on free atoms' orbitals, made orthogonal by Löwdin's method, and our own script averages over energy, so counts and shares are approximate.", "A shell's centre is the mean energy of the middle 80% of its filled states, over all its element's atoms, and its marks are the means around their 10% and 90% points. Its count includes its share of the bonds, so a formally empty shell has one too.", "In our tests against measurement (in arXiv:1505.05245 and arXiv:2007.11150), r²SCAN put the d states of Zn and Cd 1.6 to 3.2 eV too high.", "Energies are from the Fermi level, and states are counted down to −17 eV. A shell may have gaps between its marks, so its centre is a mean and needn't be a level. Weight in a distant band can pull a mark far out, and the centre too.", "Densities of states are of both spins, and are converged to about 5%, except beside narrow peaks and in dips. Those at the Fermi level are averaged over about 0.1 eV, so beside a steep edge they take in its tail.", "The empty d shell of Ba is projected on for the shares, and not for the counts.", "The d shell of Ba is wide enough to take in part of the neighbours' states, so its weight at the Fermi level can be too high.", "These states are calculated without spin–orbit coupling, which would split Ba 5p."], "caution": "Some of these results are doubtful; see the notes after them.", "structure": {"cell": {"a": 9.073, "b": 9.547, "c": 15.536}, "sites": [["Ba", "8f", 0.25, 0.25, 0.25], ["Ba", "8h", 0, 0.2315, 0], ["Zn", "8i", 0, 0, 0.1716], ["Zn", "16n", 0.2403, 0, 0.416], ["Ge", "8i", 0, 0, 0.3349]], "relaxed_in": "r²SCAN", "starting_structure": "a calculated one from the Alexandria database"}, "values": {"filled_shells": {"Ba 5p": {"electrons_per_atom": 6.0, "centre_eV": -13.9, "lower_mark_eV": -14.1, "upper_mark_eV": -13.8}, "Zn 3d": {"electrons_per_atom": 10.0, "centre_eV": -7.42, "lower_mark_eV": -7.7, "upper_mark_eV": -7.1}, "Ge 4s": {"electrons_per_atom": 1.8, "centre_eV": -8.05, "lower_mark_eV": -9.0, "upper_mark_eV": -3.4}, "Ge 4p": {"electrons_per_atom": 4.3, "centre_eV": -1.85, "lower_mark_eV": -5.0, "upper_mark_eV": -0.6}}, "states_at_the_fermi_level_per_eV_per_atom": 0.37, "mean_states_per_eV_per_atom_in_ranges_from_the_fermi_level": {"−1.5 to 0 eV": 0.57, "−0.3 to 0 eV": 0.42, "0 to 0.3 eV": 0.64, "0 to 1.5 eV": 0.6}, "shares_at_the_fermi_level_percent": {"Ba 5d": 46, "Ge 4p": 11, "Ge 4s": 1, "the rest": 42}, "states_at_the_fermi_level_per_eV_per_atom_of_its_element": {"Ba 5d": 0.51, "Zn 3d": 0.004, "Ge 4s": 0.016, "Ge 4p": 0.25}}, "ground_state": {"method": "r²SCAN", "program": "our DFT code", "energy_above_hull_meV_per_atom": 58, "magnetic_order": "none"}, "notes_on_the_results": {"notes": ["Within 1.5 eV of the Fermi level the density of states, per eV and atom and averaged over about 0.1 eV, is highest (1.10) at +0.45 eV. It stays above half of that from +0.12 to +0.72 eV. Within 1.5 eV of the Fermi level it is lowest (0.17) at −0.80 eV.", "The rest of the states lies in shells that aren't named, such as most elements' outer s, or in no orbital, as between the atoms. At the Fermi level it is so large that the named shells are a poor description. Most metals' empty p shells aren't projected on, so their neighbours' counts and shares take in part of that weight."]}, "run_times": {"this_property": ["Our DFT code, r²SCAN single point with density of states, 2 runs (12 atoms, 6×6×6 k-mesh, 11×11×11 k-mesh for the density of states): 58 to 61 s each on 16 vCPUs (AMD EPYC).", "Of these, the runs added for the analysis of the shells (methods run: r²SCAN) used 16 vCPU-minutes.", "Of these, the runs added for the analysis of the Fermi level (methods run: r²SCAN) used 15 vCPU-minutes.", "A calculation may also rest on runs that weren't added for it."]}}